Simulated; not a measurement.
{"formula": "TiNiPdZn", "space_group": "I-4m2", "property": "plasma frequency and Fermi velocity", "method": {"name": "r²SCAN", "program": "The DFT code and BoltzTraP2 26.3.1", "known_error": "In our tests on 28 metals, its plasma frequencies missed the measured ones by 13% in the median and were mostly too high, most of all in the magnets Fe and FeSn, at 1.7 and 2.6 times the measured."}, "notes": ["BoltzTraP2 interpolated the bands from 6517 irreducible k-points. The sums over the Fermi surface are at 300 K, without spin–orbit coupling. The plasma frequency is Drude's, unscreened. All electrons are taken to have one mean free path λ, which isn't calculated. Correlations that make electrons heavier are left out."], "structure": {"cell": {"a": 3.845, "c": 7.262}, "sites": [["Ti", "2a", 0, 0, 0], ["Ni", "2c", 0, 0.5, 0.25], ["Pd", "2d", 0, 0.5, 0.75], ["Zn", "2b", 0, 0, 0.5]], "relaxed_in": "r²SCAN", "starting_structure": "a calculated one from the Alexandria database"}, "values": {"plasma_frequency_eV": 1.91, "rms_fermi_velocity_1e5_m_per_s": 2.83, "resistivity_times_mean_free_path_1e-16_ohm_m2": 46.5, "lowest_plasma_frequency_eV": 1.85, "highest_plasma_frequency_eV": 1.94, "resistivity_times_mean_free_path_along_best_axis_1e-16_ohm_m2": 38.8, "resistivity_times_mean_free_path_along_worst_axis_1e-16_ohm_m2": 51.7}, "ground_state": {"method": "r²SCAN", "program": "dft", "energy_above_hull_meV_per_atom": 29, "magnetic_order": "none"}, "notes_on_the_results": {"notes": ["The plasma frequency is 1.94 eV in the ab plane and 1.85 along c, with a root mean square of 1.91. On their own k-mesh, these sums have 0.23 states per eV and atom at the Fermi level.", "The resistivity times λ is 51.7 × 10⁻¹⁶ Ω m² in the ab plane and 38.8 along c, with a harmonic mean of 46.5."]}, "run_times": {"this_property": ["r²SCAN single point with band energies, 7 runs (4 atoms, 800 k-points): from 13 s (bands at 163 k-points) to 40 s (bands at 851 k-points) on 4 vCPUs (AMD EPYC), summing to 2.5 min.", "r²SCAN single point with band energies, 4 runs (4 atoms, 800 k-points): from 17 s (bands at 2,173 k-points) to 19 s (bands at 2,172 k-points) on 16 vCPUs (AMD EPYC), summing to 74 s.", "BoltzTraP2, band interpolation and Boltzmann transport, 4 runs (4 atoms, 5 bands): from 6 s (163 irreducible k-points) to 48 s (2,266 irreducible k-points) on 4 vCPUs (AMD EPYC), summing to 73 s.", "BoltzTraP2, band interpolation and Boltzmann transport (4 atoms, 5 bands, 6,517 irreducible k-points): 4.9 min on 32 vCPUs (AMD EPYC).", "Together these used 3.2 vCPU-hours."]}}